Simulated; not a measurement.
{"formula": "V5Mn", "space_group": "Imma", "property": "relaxed structure and formation energy", "method": {"name": "r²SCAN", "program": "dft", "known_error": "On magnetic metals in our tests, it missed measured formation enthalpies by 0.08 eV per atom and volumes by 2% on average. Its competing phases and elements may have used any of our builds. Put on one zero, their energies agreed within 0.13 meV per atom in nine of ten, but about one magnetic run in fifty ended in another state."}, "notes": ["A learned potential took the relaxation's first steps, and DFT finished it. No distortion of lower symmetry was looked for, except any that an order of spins or orbitals brings, so the crystal may be unstable against one.", "The hull is built from a list of measured and predicted phases of these elements, in the same method. Most of those were relaxed by a learned potential and then loosely by DFT, which in a few left the potential's cell as it was.", "In our tests the cohesive energies of 22 transition metals missed by 0.4 eV per atom on average, and a compound carries its elements' errors in proportion.", "The states at the Fermi level are averaged over about 0.1 eV.", "A label such as V1 counts that element's sites, in the structure's order.", "The formation energy is relative to bcc V and antiferromagnetic δ-Mn (lower in r²SCAN than its usual form).", "r²SCAN can give a metal moments that are too large, or that the real one lacks, and can choose the wrong order."], "caution": "Some of these results are doubtful; see the notes after them.", "values": {"formation_energy_eV_per_atom": -0.061, "energy_above_hull_meV_per_atom": 13, "cohesive_energy_eV_per_atom": 4.49, "band_gap_eV": 0.0, "states_at_fermi_level_per_eV_per_atom": 1.07, "unenhanced_sommerfeld_coefficient_mJ_per_K2_per_mol_of_atoms": 2.52, "density_g_per_cm3": 6.58, "volume_Å3_per_atom": 13.02, "magnetic_order": "antiferromagnetic", "kind_of_order_is_decided_in_this_method": false, "net_moment_μB_per_formula_unit": 0.0, "dimensions_of_bonding": 3, "is_polar": false, "nearest_neighbours_Å": {"V–V": 2.51, "V–Mn": 2.55}, "neighbours": {"V1": "12 V (8 at 2.56 to 2.59 and 4 at 2.93 to 2.96 Å) and 2 Mn at 2.98 Å", "V2": "12 V (8 at 2.51 to 2.59 and 4 at 2.95 to 2.96 Å) and 2 Mn at 2.99 Å", "V3": "4 Mn at 2.57 Å and 10 V (4 at 2.59, 2 at 2.95 and 4 at 2.96 Å)", "V4": "2 Mn at 2.55 Å and 12 V (6 at 2.56 to 2.57 and 6 at 2.96 to 2.98 Å)", "V5": "2 Mn at 2.56 Å and 12 V (6 at 2.57 to 2.59 and 6 at 2.95 to 2.96 Å)", "Mn": "12 V (8 at 2.55 to 2.57 and 4 at 2.98 to 2.99 Å) and 2 Mn at 2.96 Å"}, "lowest_mixture_of_other_formulas": [{"formula": "V", "share_of_atoms": 0.667}, {"formula": "VMn", "space_group": "Pm-3m", "share_of_atoms": 0.333, "formation_energy_eV_per_atom": -0.224, "structure_is_from": "the Materials Project"}], "energy_above_that_mixture_meV_per_atom": 13}, "structure": {"cell": {"a": 2.964, "b": 4.193, "c": 25.143}, "sites": [["V", "4e", 0, 0.25, 0.0407], ["V", "4e", 0, 0.25, 0.2096], ["V", "4e", 0, 0.25, 0.3749], ["V", "4e", 0, 0.25, 0.5422], ["V", "4e", 0, 0.25, 0.7078], ["Mn", "4e", 0, 0.25, 0.8751]], "relaxed_in": "r²SCAN", "before_relaxation": {"source": "a calculated one from the Alexandria database", "space_group": "Imma", "cell": {"a": 2.946, "b": 4.196, "c": 24.987}, "sites": [["V", "4e", 0, 0.25, 0.0412], ["V", "4e", 0, 0.25, 0.2086], ["V", "4e", 0, 0.25, 0.3745], ["V", "4e", 0, 0.25, 0.5451], ["V", "4e", 0, 0.25, 0.7056], ["Mn", "4e", 0, 0.25, 0.8751]]}}, "notes_on_the_results": {"notes": ["Another structure of this formula, one from Alexandria in space group C2/m, lies 2 meV per atom above the crystal, which counts as a tie, and its volume is about 2% smaller.", "The magnetic order is undecided, since the lowest states are too close to rank with confidence."]}, "run_times": {"relaxation_and_ground_state": ["The learned potential PET-OMat, first guess at the structure, which DFT may not use (12 atoms): 7 s on 4 vCPUs (Intel Xeon).", "r²SCAN single point, 3 runs (12 atoms, spin-polarised): from 77 s (80 k-points) to 4.3 min (192 k-points, light settings) on 4 vCPUs (Intel Xeon), summing to 8.5 min.", "r²SCAN single point (12 atoms, 240 k-points, spin-polarised, light settings): 36 s on 16 vCPUs (AMD EPYC).", "r²SCAN relaxation, 4 runs: from 11 s (12 atoms, 320 k-points, 8 steps) to 54 s (12 atoms, 240 k-points, spin-polarised, 8 steps) on 16 vCPUs, summing to 2.5 min.", "r²SCAN single point, 47 runs (12 atoms): from 19 s (240 k-points, light settings) to 1.7 min (240 k-points, spin-polarised, light settings) on 4 vCPUs (Intel Xeon), summing to 47 min.", "r²SCAN single point, 20 runs (spin-polarised): from 9 s (24 atoms, 120 k-points, light settings) to 81 s (12 atoms, 576 k-points) on 16 vCPUs, summing to 8.2 min.", "r²SCAN single point with band energies (24 atoms, 288 k-points, bands at 165 k-points, spin-polarised): 65 s on 16 vCPUs (AMD EPYC).", "Together these used 7.0 vCPU-hours."]}}